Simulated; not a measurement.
{"subject": "Diffusion of one W adatom on W(110) with Pb in a quarter of its top layer", "series": ["Adatoms on W(110) with Pb in a quarter of its top layer, in which the adatom changes", "W adatoms on W(110), with a solute in a quarter of its top layer, in which the solute changes"], "substrate": "The cell has Pb₄W₆₀ and one adatom, in 10.95 × 10.95 Å at 109°, and is 22.2 Å high. It was cut from the bcc crystal (a = 3.162 Å in r²SCAN+rVV10), with close-packed rows along x, and its lowest 32 atoms are held. The added element's arrangement is a chosen model, p(2×2), and wasn't compared with others, such as mixed, clustered or misfitted ones. The clean slab was relaxed in each semilocal method, also from one random shake, which found nothing lower by over 0.02 eV. No other reconstruction was tried, whatever the real face does.", "method": {"r²SCAN+rVV10": "Plane-wave PAW in the DFT code, with a cutoff of 450 eV (the middle of a smooth one), 3 × 3 k-points centred on Γ, Gaussian smearing of 0.15 eV extrapolated to zero, and a dipole correction. Spin is collinear, with a free moment. Each site and saddle is converged to 0.03 eV/Å on DFT's own forces, and each saddle's DFT curvature along its path is negative or nearly zero, unless a doubt says otherwise. Forces had an SCF tolerance of 1e-6 eV an atom, which is looser than the default. Each energy had the default, and the program's search for lower electronic states.", "PBEsol": "Converged in the same way at its own lattice constant (-0.2%), with a cutoff of 420 eV. Its points began at r²SCAN+rVV10's, and it had no search of its own for other sites or paths.", "RPBE": "Converged in the same way at its own lattice constant (+1.1%), with a cutoff of 420 eV. Its points began at r²SCAN+rVV10's, and it had no search of its own for other sites or paths.", "search": "The learned potential PET-MAD-S v1.6.0, corrected to this case's 38 r²SCAN+rVV10 points, proposed the structures. From 14 unlike places it found 2 sites and traced 4 paths between sites, and 2 exchanges with one surface atom, of which DFT followed the lowest if it came within about 0.6 eV of the hops. Every energy here is DFT's, but which sites a saddle joins, and the stability of each point in other directions, rest on that corrected potential.", "left_out": "The energies have no zero-point or thermal part, and no spin–orbit coupling. The cell is neutral, and the surface has no defects but those named."}, "known_errors": ["No measurement on a strained, capped, alloyed or partly covered metal was compared. Against 87 measured barriers on flat faces, mostly of metals, r²SCAN+rVV10's median error is 26% (0.08 eV), more often too high than too low, which misses our mark of 20%. Between cases that share an adatom or a substrate and differ by over 0.1 eV, it has the right order in 169 of 186 pairs, with a mean error of 47% of the mean difference. The measurements have errors too, and those of different laboratories sometimes differ severalfold. On the 67 that all three have, the median errors are 25% in r²SCAN+rVV10, 26% in PBEsol and 19% in RPBE.", "Against 26 measured adsorption energies of metal atoms, nearly all on metals, r²SCAN+rVV10's median error is 26% (0.53 eV; always guessing the measured median gives 15%), and it binds too strongly in 21. That misses our mark of 10%.", "A harder search from other starts, begun on another potential, was made for 24 random cases of this sort. It changed none of 31 barriers by over 0.03 eV, and 2 more had a value in only one of the searches. Rearranged structures are only met by chance, and it met one over 0.1 eV below the usual search's lowest in 1 of those cases. In one its lowest site was 1.6 eV (20%) higher.", "In 15 random cases on flat metals, two more layers with a finer k-mesh and more vacuum changed barriers by a mean of 0.01 eV (2% of their mean size) and at most 0.03 eV, and adsorption energies by a mean of 0.04 eV (1% or less of their mean size) and at most 0.14 eV. In 1 case the larger cell gave no barrier. In one more the two cells' lowest sites were unlike structures, 2.8 eV apart.", "In 11 random cases on flat metals, a wider cell changed barriers by a mean of 0.01 eV (3% of their mean size) and at most 0.07 eV, and adsorption energies by a mean of 0.04 eV (1% of their mean size) and at most 0.11 eV. In one more the two cells' lowest sites were unlike structures, 1.1 eV apart."], "meanings": "An adsorption energy is from the clean slab and the free atom, and is negative where the atom binds. A barrier for hopping is the highest saddle on the lowest route that was found from the adatom's lowest site to a copy of it, less that site's energy. A structure counts as rearranged, and not as a site, if an atom of the slab has left its place, or if the adatom lies over 2 Å below where it would touch the slab from above (by covalent radii). In an exchange the adatom takes a surface atom's place, and that atom becomes the adatom. Its barrier also counts from the lowest site.", "doubts": ["Some of these results are doubtful; see the notes after them."], "energies_eV": {"barrier for hopping, in the easiest direction": {"r²SCAN+rVV10": 2.269, "PBEsol": 2.206, "RPBE": 2.088}, "barrier for exchange with a surface atom": {"r²SCAN+rVV10": 1.671, "PBEsol": 1.75, "RPBE": 1.507}, "adsorption energy": {"r²SCAN+rVV10": -5.858, "PBEsol": -6.68, "RPBE": -5.519}, "energy after an exchange, from the adatom's lowest site": {"r²SCAN+rVV10": -3.015}, "adsorption energy in the rearranged structure": {"r²SCAN+rVV10": -9.145}}, "agreement_between_methods": ["The barrier for hopping spans 0.181 eV among these 3 methods, or 8% of their mean size.", "The adsorption energy spans 1.161 eV among these 3 methods, or 19% of their mean size.", "Of the easiest hop and exchange, exchange is lower in r²SCAN+rVV10, PBEsol and RPBE.", "They agree on the sign of each energy that more than one of them gives."], "routes_in_r²SCAN+rVV10": {"barrier for hopping, in the easiest direction": "Routes of this height span the whole plane. On the corrected potential one of them has 2 moves, of 3.3 and 2.1 Å, and advances by (-1.8, 5.2) Å.", "barrier for exchange with a surface atom": "On the corrected potential the Pb atom that is pushed out ends 4.9 Å from where the adatom was."}, "sites_and_saddles_in_r²SCAN+rVV10": {"lowest site": {"place": "0.2 Å from a threefold site", "nearest_neighbours_A": "2 W at 2.48, 1 W at 2.58", "height_over_the_clean_slab's_outermost_atom_A": 1.01, "most_displaced_atom_of_the_slab": "Pb, by 0.41 Å", "adatom's_Bader_charge_e": -0.2, "adatom's_Hirshfeld_moment_muB": 0.0, "change_in_the_work_function_eV": -0.39, "atoms_around_the_adatom_A": "W 0.00 0.00 0.00; W -1.34 -0.98 -1.84; W 0.48 1.59 -1.84; W 1.47 -1.04 -1.85; Pb -2.28 1.62 -0.60; Pb -0.43 -3.66 -1.07; Pb 3.31 1.62 -1.07; W -0.44 0.31 -4.02"}, "saddle of the hop": {"energy_over_the_lowest_site_eV": 2.269, "place": "the site atop an atom", "nearest_neighbours_A": "1 W at 2.24", "height_over_the_clean_slab's_outermost_atom_A": 1.14, "most_displaced_atom_of_the_slab": "Pb, by 0.46 Å", "adatom's_Bader_charge_e": 0.05, "adatom's_Hirshfeld_moment_muB": 0.77, "cell's_moment_muB": 0.39, "change_in_the_work_function_eV": -0.11, "adatom's_rough_share_of_the_motion_along_the_path": 0.9, "atoms_around_the_adatom_A": "W 0.00 0.00 0.00; W 0.00 0.00 -2.24; Pb -0.90 2.68 -0.69; Pb 0.90 -2.68 -0.69; W -2.71 0.01 -1.97; W 2.71 -0.01 -1.97; W 1.80 2.58 -2.03; W -1.80 -2.58 -2.03"}, "saddle of the exchange": {"energy_over_the_lowest_site_eV": 1.671, "nearest_neighbours_A": "2 W at 2.43", "height_over_the_clean_slab's_outermost_atom_A": 0.89, "most_displaced_atom_of_the_slab": "Pb, by 1.93 Å, with its neighbours 2 W at 2.83, 1 W at 2.89 Å", "adatom's_Bader_charge_e": 0.01, "adatom's_Hirshfeld_moment_muB": 0.98, "cell's_moment_muB": 0.93, "change_in_the_work_function_eV": 0.05, "adatom's_rough_share_of_the_motion_along_the_path": 0.6, "atoms_around_the_adatom_A": "W 0.00 0.00 0.00; W -0.30 -1.67 -1.74; W 1.48 0.84 -1.74; Pb -2.33 1.65 0.41; W 2.44 -1.72 -1.71; W -2.98 -1.75 -1.75; W 0.65 3.39 -1.75; W 0.62 -0.44 -3.93"}, "end of the exchange": {"energy_over_the_lowest_site_eV": -3.015, "nearest_neighbours_A": "1 W at 2.68, 1 W at 2.69, 2 W at 2.72, 2 W at 2.73, 1 W at 3.11, 1 W at 3.14, 1 Pb at 3.15, 2 W at 3.18", "height_over_the_clean_slab's_outermost_atom_A": -0.8, "most_displaced_atom_of_the_slab": "Pb, by 2.65 Å, with its neighbours 2 W at 2.87, 1 W at 3.15, 1 W at 3.25 Å", "place": "in the place of the atom that it pushed out", "adatom's_Bader_charge_e": 0.03, "adatom's_Hirshfeld_moment_muB": 0.0, "change_in_the_work_function_eV": 0.16, "atoms_around_the_adatom_A": "W 0.00 0.00 0.00; W 2.68 0.01 -0.07; W 0.88 -2.53 -0.07; W -0.90 -1.31 -2.21; W 0.93 1.28 -2.21; W -0.81 2.61 -0.05; W -2.73 -0.11 -0.05; W -1.79 1.26 -2.20; W 1.82 -1.29 -2.21; Pb -1.76 1.25 2.29; W 1.86 2.58 -0.06; W -1.81 -2.61 -0.06"}, "other site 1": {"energy_over_the_lowest_site_eV": 0.688, "nearest_neighbours_A": "1 W at 2.43, 2 W at 2.57, 1 Pb at 2.72", "height_over_the_clean_slab's_outermost_atom_A": 0.97, "most_displaced_atom_of_the_slab": "Pb, by 1.07 Å, with its neighbours 1 W at 2.72, 1 W at 2.88, 2 W at 2.90, 2 W at 3.13 Å", "adatom's_Bader_charge_e": -0.17, "adatom's_Hirshfeld_moment_muB": 0.0, "change_in_the_work_function_eV": -0.24, "atoms_around_the_adatom_A": "W 0.00 0.00 0.00; W 0.89 1.26 -1.88; W -1.84 0.56 -1.70; W 1.14 -1.55 -1.70; Pb -1.56 -2.21 -0.28; W -0.17 -0.24 -3.98; W -0.09 3.75 -1.84; W 3.56 1.16 -1.84"}, "rearranged structure": {"energy_over_the_lowest_site_eV": -3.287, "nearest_neighbours_A": "1 W at 2.66, 2 W at 2.67, 1 W at 2.68, 1 W at 2.70, 1 Pb at 2.92, 1 W at 3.08, 1 W at 3.11, 1 W at 3.17, 1 W at 3.19", "height_over_the_clean_slab's_outermost_atom_A": -0.85, "most_displaced_atom_of_the_slab": "W, by 2.82 Å, with its neighbours 1 W at 2.67, 1 W at 2.69, 1 W at 2.70, 1 W at 2.71, 1 W at 2.74, 1 Pb at 2.90, 1 W at 3.07, 2 W at 3.14 Å", "adatom's_Bader_charge_e": 0.01, "adatom's_Hirshfeld_moment_muB": 0.0, "change_in_the_work_function_eV": 0.18, "atoms_around_the_adatom_A": "W 0.00 0.00 0.00; W 0.96 1.26 -2.14; W -0.90 -1.30 -2.15; W -0.87 2.52 -0.03; W -2.68 0.02 0.03; W 0.88 -2.55 -0.02; Pb 2.79 0.00 0.84; W -1.79 1.27 -2.16; W 1.83 -1.31 -2.15; W -1.83 -2.59 0.03; W 1.83 2.61 -0.02"}}, "clean_surface": {"work_function_eV": {"r²SCAN+rVV10": 4.27, "PBEsol": 4.27, "RPBE": 3.98}}, "free_atom": {"moment_muB": {"r²SCAN+rVV10": 6.0, "PBEsol": 6.0, "RPBE": 6.0}, "note": "Each is that method's lowest state, while the real atom has 4 unpaired electrons (by ASE's table)."}, "notes_on_the_results": {"doubts": ["The search met a structure in which the atom has gone beneath the surface, or displaced or reacted with its atoms, and which is 3.29 eV lower in r²SCAN+rVV10. So any barriers are those of a metastable adatom, and the barrier to that structure, which wasn't calculated, may be lower.", "In r²SCAN+rVV10 a path between sites that is lower than the hop leads down into a rearranged structure, on the corrected potential. It wasn't counted as a hop, so the atom may well sink or react before it hops, and no rates are given."]}, "run_times": ["r²SCAN+rVV10 relaxation of a bulk metal in the DFT code (1 atoms): 9 s on 8 vCPUs (AMD EPYC).", "r²SCAN+rVV10 relaxation of a clean slab (64 atoms): 468 s on 16 vCPUs (AMD EPYC).", "search for sites and paths on the learned potential PET-MAD-S v1.6.0 (65 atoms): 243 s on 8 vCPUs (Intel Xeon).", "r²SCAN+rVV10 single points that steer the search in the DFT code, 8 runs (65 atoms): 106 to 607 s each on 16 vCPUs (AMD EPYC, AMD EPYC 9755, Intel Xeon).", "search for sites and paths on the learned potential PET-MAD-S v1.6.0, corrected to the DFT points so far, 4 runs (65 atoms): 369 to 810 s each on 8 vCPUs (AMD EPYC).", "r²SCAN+rVV10 points that settle a minimum, and its search for lower states, in the DFT code, 4 runs (65 atoms): 564 to 750 s each on 16 vCPUs (AMD EPYC, Intel Xeon).", "r²SCAN+rVV10 points that settle a saddle, and its search for lower states, in the DFT code, 3 runs (65 atoms): 883 to 1,016 s each on 16 vCPUs (AMD EPYC, Intel Xeon).", "r²SCAN+rVV10 single point of a clean slab, with the search for lower states, in the DFT code (64 atoms): 871 s on 16 vCPUs (AMD EPYC 9755).", "r²SCAN+rVV10 states of a free atom in the DFT code (1 atoms): 31 s on 8 vCPUs (AMD EPYC).", "r²SCAN+rVV10 single points for the adatom's vibrations in the DFT code, 2 runs (65 atoms): 289 to 894 s each on 16 vCPUs (AMD EPYC, Intel Xeon).", "PBEsol relaxation of a bulk metal in the DFT code (1 atoms): 8 s on 8 vCPUs (AMD EPYC).", "PBEsol relaxation of a clean slab, 2 runs (64 atoms): 50 to 283 s each on 16 vCPUs (AMD EPYC 9755, Intel Xeon).", "PBEsol single point of a clean slab, with the search for lower states, in the DFT code (64 atoms): 307 s on 16 vCPUs (Intel Xeon 6975P-C).", "PBEsol states of a free atom in the DFT code (1 atoms): 13 s on 8 vCPUs (AMD EPYC).", "PBEsol points that settle a minimum, and its search for lower states, in the DFT code (65 atoms): 584 s on 16 vCPUs (AMD EPYC).", "PBEsol points that settle a saddle, and its search for lower states, in the DFT code, 2 runs (65 atoms): 424 to 426 s each on 16 vCPUs (AMD EPYC).", "RPBE relaxation of a bulk metal in the DFT code (1 atoms): 7 s on 8 vCPUs (AMD EPYC).", "RPBE relaxation of a clean slab, 2 runs (64 atoms): 42 to 316 s each on 16 vCPUs (AMD EPYC, Intel Xeon).", "RPBE single point of a clean slab, with the search for lower states, in the DFT code (64 atoms): 312 s on 16 vCPUs (Intel Xeon).", "RPBE states of a free atom in the DFT code (1 atoms): 13 s on 8 vCPUs (AMD EPYC).", "RPBE points that settle a minimum, and its search for lower states, in the DFT code (65 atoms): 416 s on 16 vCPUs (AMD EPYC).", "RPBE points that settle a saddle, and its search for lower states, in the DFT code, 2 runs (65 atoms): 487 to 855 s each on 16 vCPUs (AMD EPYC, Intel Xeon)."]}